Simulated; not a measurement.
{"formula": "BaCF", "space_group": "C2/m", "property": "band gap under pressure", "method": {"name": "r²SCAN, from cells of slightly less and more volume with the shape and atoms relaxed, at 0 K", "program": "dft", "known_error": "In our tests of r²SCAN on nine mostly stiff crystals without moments, the gap's dE/d ln V was on average 1.0 eV from the measured one and its dE/dP 7 meV per GPa, though a soft crystal's error per GPa can be many times that."}, "notes": ["The remaining notes are on the crystal's structure and ground state.", "The gap in r²SCAN is typically 20 to 30% too narrow, by our tests."], "values": {"gap_slope_with_pressure_meV_per_GPa": -100, "gap_slope_with_log_volume_eV": 4.7, "least_direct_gap_slope_with_log_volume_eV": 3.82, "hydrostatic_bulk_modulus_GPa": 47.0}, "structure": {"cell": {"a": 7.715, "b": 4.382, "c": 7.659, "beta": 94.78}, "sites": [["Ba", "4i", 0.1488, 0, 0.2665], ["C", "4i", 0.4602, 0, 0.068], ["F", "4i", 0.176, 0, 0.6139]], "relaxed_in": "r²SCAN", "starting_structure": "a calculated one from the Alexandria database"}, "ground_state": {"method": "r²SCAN", "program": "dft", "energy_above_hull_meV_per_atom": 28, "band_gap_eV": 3.58, "magnetic_order": "none"}, "notes_on_the_results": {"notes": ["With 2% less and more volume (steps of 0.02 in ln V), and the shape and atoms relaxed, the pressure changes by +0.99 and −0.89 GPa, which is a bulk modulus of 47.0 GPa. Each 1% of volume changes a by 0.26%, b by 0.36% and c by 0.36%, and the angles too.", "The r²SCAN gap changes by −94 meV when squeezed and by +94 meV when stretched, so dE/d ln V is 4.70 eV and dE/dP is −100.0 meV per GPa.", "The least direct gap changes by −76 meV when squeezed and by +77 meV when stretched, so its dE/d ln V is 3.82 eV and its dE/dP is −81.2 meV per GPa."]}, "run_times": {"this_property": ["r²SCAN relaxation in a fixed cell, 7 runs (6 atoms, 300 k-points): from 6 s (2 steps) to 23 s (5 steps) on 16 vCPUs (AMD EPYC), summing to 82 s.", "r²SCAN single point with band energies, 3 runs (6 atoms): from 9 s (72 k-points, bands at 63 k-points) to 11 s (72 k-points, bands at 79 k-points) on 4 vCPUs (AMD EPYC), summing to 29 s.", "Together these used 24 vCPU-minutes."]}}